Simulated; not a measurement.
{"material": "amorphous Al₀.₈Hf₀.₂O₁.₆ on monolayer MoSe₂", "family": "amorphous insulators on monolayer channels", "design": {"channel": "MoSe2", "host": "Al", "guest": "Hf", "share": 0.2, "nitrogen": 0}, "what": "one periodic stack of amorphous Al₀.₈Hf₀.₂O₁.₆ and monolayer MoSe₂, with two interfaces", "formula": "Al44Hf11Mo12H8O92Se24", "method": "A stack is periodic, with one perfect trigonal prismatic sheet of 12 formula units between the two faces of a film of the insulator. The film was melted and quenched alone by the learned potential PET-MAD, with every mass set to 25 u, and four hydrogens on each face, which extra anions balance (two H₂O in an oxide). Restraints kept it within 21 Å, the anions apart, and each hydrogen on an anion near its face. That potential, with D3's dispersion, laid the sheet on the film and set the stack's height. Then r²SCAN+rVV10 relaxed its atoms for up to about eight steps at Γ, and r²SCAN at one other k-point lined up the sheet and the film's middle by the potentials at their atoms. The insulator's edges are medians over 6 cells of the glass alone, which PET-MAD quenched and r²SCAN relaxed. They are from PBE0 with 1/ε∞ of exact exchange, in one snapshot of PET-MAD's zero-point and 300 K vibrations. The sheet is cut from the 2H crystal, as r²SCAN+rVV10 relaxes that. Its edges are the free sheet's in HSE06, each moved as spin–orbit coupling moves r²SCAN's. The code is our DFT code, but for the crystal, the spin–orbit shifts and the glass's ε∞, which are VASP's.", "check_against_measurements": {"summary": "This method failed its check, against 20 barriers for holes by photoemission on MoS₂ and WS₂ of one or more layers. A change of insulator was 1.31 eV off (root mean square), where 0.5 was allowed and predicting no change gives 1.28. The values were 1.0 eV off, and the worst, one each of TiO₂ and ZnO, 2.5 eV. Three changes of channel on silica were 0.95 eV off, against 0.57. Six conduction edges by internal photoemission were from 0.4 eV too low to 1.4 eV too high. These figures are from before hydrogen was tethered to the anions in the melt. The channel's gap, which the barrier for electrons subtracts, is unchecked, as are the density, the permittivity and the bonds.", "properties": {}}, "caveats": ["The barriers rest on the dipoles of the film's faces, which the potential and the assumed amount of hydrogen set, and the standard errors leave that out. The potential feels no long-range field, and nothing keeps a film unpolarised. So a stack's barriers are for the film's middle, between faces whose own can differ by 2 eV. An insulator that is grown on a sheet may meet it quite differently, and its screening of the sheet's gap isn't included.", "A stack has a gap if r²SCAN gives it over 0.3 eV at its one k-point. The others are averaged in, and the mean is unsound if they are the majority.", "By our own rule, a cell is partly crystallised if its cations' strongest Bragg peak is over half a perfect crystal's. Glassy ones have 0.15 to 0.4 of it, and some lie between.", "The hybrid's gaps of these glasses can miss those of real films by about 2 eV either way. Silica's is 9.9 eV against a measured 8.9 (Afanas'ev and Stesmans, 2000).", "The quick quench leaves defects in some films, such as molecules of water, or silicon with under four anions."], "this_stack": {"electron_barrier_ev": 1.842, "hole_barrier_ev": 3.433, "r2scan_gap_at_one_k_point_ev": 1.992}, "mean_of_all_stacks": {"electron_barrier_ev": 2.006, "hole_barrier_ev": 3.273, "percent_with_a_gap": 100.0}, "partly_crystallised": false, "strongest_bragg_peak_of_the_cations": 0.214, "closest_pair_across_without_hydrogen": {"atoms": "Se–O", "angstrom": 2.93}, "hydrogens_on_no_anion": 0, "oxygens_with_two_or_more_hydrogens": 0, "quench_ps": 14.4, "structure_from_learned_potential": {"lattice_angstrom": [[11.46, 0.0, 0.0], [-5.73, 9.924, 0.0], [0.0, 0.0, 25.272]], "sites_fractional": [["Mo", 0.1689, 0.6613, 0.0669], ["Se", 0.8374, 0.3294, 0.0025], ["Se", 0.8371, 0.3287, 0.1333], ["Mo", 0.3378, 0.995, 0.0674], ["Se", 0.0019, 0.6612, 0.0015], ["Se", 0.0044, 0.6622, 0.1333], ["Mo", 0.1695, 0.1613, 0.0683], ["Se", 0.837, 0.8286, 0.002], ["Se", 0.838, 0.8299, 0.1329], ["Mo", 0.3349, 0.494, 0.068], ["Se", 0.004, 0.162, 0.0024], ["Se", 0.0025, 0.1616, 0.1335], ["Mo", 0.5032, 0.8297, 0.0672], ["Se", 0.1698, 0.4941, 0.002], ["Se", 0.1696, 0.496, 0.1332], ["Mo", 0.5033, 0.3286, 0.0683], ["Se", 0.1706, 0.9942, 0.0034], ["Se", 0.1715, 0.9942, 0.1324], ["Mo", 0.6712, 0.6624, 0.0679], ["Se", 0.3359, 0.3275, 0.0032], ["Se", 0.3359, 0.3285, 0.1339], ["Mo", 0.8375, 0.9957, 0.0676], ["Se", 0.5033, 0.661, 0.0025], ["Se", 0.5022, 0.6628, 0.1324], ["Mo", 0.671, 0.1625, 0.0677], ["Se", 0.3365, 0.8287, 0.0013], ["Se", 0.3352, 0.8277, 0.1317], ["Mo", 0.8375, 0.4958, 0.068], ["Se", 0.5044, 0.1636, 0.0022], ["Se", 0.5039, 0.1613, 0.1334], ["Mo", 0.0032, 0.8275, 0.0676], ["Se", 0.67, 0.495, 0.0027], ["Se", 0.6705, 0.4958, 0.1335], ["Mo", 0.0036, 0.3286, 0.0679], ["Se", 0.6709, 0.9962, 0.0019], ["Se", 0.67, 0.9953, 0.1327], ["O", 0.889, 0.4673, 0.5587], ["O", 0.5538, 0.3292, 0.5986], ["Al", 0.1055, 0.27, 0.7692], ["O", 0.3401, 0.629, 0.5398], ["O", 0.7847, 0.2961, 0.8608], ["O", 0.5544, 0.8831, 0.4642], ["O", 0.2336, 0.3361, 0.7203], ["O", 0.0627, 0.9941, 0.6799], ["Al", 0.6968, 0.7364, 0.3198], ["O", 0.3841, 0.3462, 0.3393], ["O", 0.9415, 0.7758, 0.8644], ["Al", 0.9094, 0.384, 0.3796], ["Al", 0.0858, 0.8647, 0.6297], ["O", 0.3372, 0.0626, 0.348], ["O", 0.8867, 0.7286, 0.4197], ["Al", 0.6003, 0.4781, 0.6398], ["O", 0.6495, 0.3551, 0.4963], ["Al", 0.1617, 0.047, 0.738], ["O", 0.7635, 0.6348, 0.5332], ["O", 0.7398, 0.0897, 0.6704], ["O", 0.8282, 0.3282, 0.7514], ["O", 0.7776, 0.2821, 0.4254], ["O", 0.6304, 0.5024, 0.4238], ["O", 0.1706, 0.3872, 0.3473], ["Al", 0.5989, 0.0309, 0.7136], ["Al", 0.8606, 0.2999, 0.5699], ["Al", 0.6771, 0.0287, 0.5997], ["O", 0.3241, 0.7599, 0.6239], ["O", 0.7338, 0.4973, 0.8489], ["O", 0.999, 0.61, 0.7896], ["Al", 0.0069, 0.9512, 0.5226], ["Hf", 0.9067, 0.0279, 0.6688], ["O", 0.327, 0.13, 0.7188], ["O", 0.8505, 0.4949, 0.365], ["O", 0.9728, 0.881, 0.5864], ["O", 0.7729, 0.7919, 0.659], ["O", 0.5262, 0.8496, 0.7036], ["O", 0.6756, 0.0127, 0.3826], ["O", 0.8352, 0.8722, 0.5021], ["O", 0.57, 0.6821, 0.5116], ["Al", 0.9977, 0.4589, 0.7698], ["Al", 0.8804, 0.6645, 0.3522], ["Al", 0.8722, 0.6465, 0.8192], ["Al", 0.2743, 0.1718, 0.3667], ["Al", 0.3665, 0.9145, 0.5974], ["O", 0.3926, 0.8516, 0.3422], ["O", 0.5729, 0.608, 0.7147], ["O", 0.1039, 0.1155, 0.3466], ["O", 0.1506, 0.278, 0.263], ["O", 0.4157, 0.3951, 0.5134], ["Al", 0.5143, 0.1255, 0.3631], ["O", 0.8218, 0.9957, 0.5983], ["O", 0.39, 0.5519, 0.2646], ["O", 0.8734, 0.0064, 0.8396], ["O", 0.3593, 0.6152, 0.4069], ["Al", 0.4125, 0.4659, 0.7263], ["O", 0.3353, 0.5726, 0.6964], ["Hf", 0.7338, 0.7855, 0.5744], ["Al", 0.0281, 0.2231, 0.4865], ["Al", 0.707, 0.2333, 0.7997], ["Hf", 0.5073, 0.7974, 0.3887], ["O", 0.5877, 0.8585, 0.5769], ["Al", 0.4764, 0.2604, 0.748], ["Hf", 0.183, 0.4152, 0.652], ["O", 0.6869, 0.5759, 0.3244], ["Al", 0.0037, 0.4775, 0.4891], ["O", 0.6597, 0.7498, 0.3925], ["O", 0.0824, 0.3898, 0.8019], ["O", 0.669, 0.7246, 0.2437], ["O", 0.2513, 0.7701, 0.7307], ["O", 0.0037, 0.2339, 0.6491], ["Al", 0.5534, 0.3887, 0.8383], ["O", 0.4761, 0.8403, 0.2282], ["Al", 0.2079, 0.6613, 0.5664], ["Al", 0.8106, 0.038, 0.7838], ["Al", 0.2682, 0.244, 0.4894], ["O", 0.815, 0.6869, 0.7638], ["Al", 0.883, 0.2673, 0.6916], ["O", 0.0679, 0.7495, 0.3565], ["O", 0.8831, 0.0602, 0.3002], ["O", 0.2692, 0.9836, 0.6244], ["O", 0.0849, 0.0057, 0.2503], ["Al", 0.2112, 0.4628, 0.4111], ["O", 0.3644, 0.8871, 0.5293], ["O", 0.144, 0.0796, 0.8975], ["O", 0.1123, 0.9038, 0.7784], ["O", 0.1886, 0.3329, 0.4563], ["O", 0.006, 0.7361, 0.6869], ["Al", 0.4482, 0.924, 0.2777], ["O", 0.566, 0.2559, 0.8048], ["O", 0.8983, 0.2646, 0.3331], ["O", 0.4904, 0.3593, 0.6881], ["O", 0.5507, 0.1584, 0.7097], ["O", 0.877, 0.8111, 0.3205], ["Al", 0.2449, 0.8696, 0.3475], ["O", 0.2934, 0.1614, 0.4348], ["O", 0.7748, 0.5477, 0.6546], ["Al", 0.4248, 0.5305, 0.5556], ["Hf", 0.4403, 0.162, 0.6477], ["O", 0.5226, 0.0468, 0.6183], ["O", 0.4559, 0.3916, 0.7841], ["Al", 0.712, 0.3975, 0.4247], ["O", 0.8861, 0.5276, 0.4642], ["Hf", 0.7038, 0.0901, 0.4568], ["Hf", 0.7143, 0.6952, 0.4576], ["O", 0.5812, 0.7982, 0.313], ["O", 0.5683, 0.589, 0.6022], ["O", 0.2524, 0.8574, 0.4204], ["Al", 0.7871, 0.5041, 0.5215], ["O", 0.8378, 0.3309, 0.6359], ["O", 0.6704, 0.0675, 0.7803], ["Hf", 0.3363, 0.0077, 0.4742], ["Al", 0.1038, 0.7593, 0.7495], ["O", 0.0903, 0.7214, 0.5971], ["Al", 0.0351, 0.2271, 0.3214], ["Al", 0.295, 0.4106, 0.2991], ["O", 0.8861, 0.1225, 0.4512], ["Hf", 0.019, 0.9632, 0.8425], ["Al", 0.4836, 0.7826, 0.5207], ["Al", 0.5044, 0.3126, 0.5322], ["O", 0.128, 0.6437, 0.5009], ["O", 0.0344, 0.4686, 0.7], ["Al", 0.5073, 0.7168, 0.251], ["O", 0.5878, 0.3006, 0.3696], ["O", 0.7759, 0.918, 0.7351], ["Al", 0.3485, 0.7311, 0.6911], ["Al", 0.5613, 0.4374, 0.3591], ["O", 0.3634, 0.1515, 0.5288], ["Al", 0.7528, 0.0931, 0.3241], ["O", 0.1111, 0.5109, 0.6043], ["Al", 0.9819, 0.9788, 0.3052], ["O", 0.5098, 0.0859, 0.4328], ["O", 0.0986, 0.1313, 0.5167], ["O", 0.5895, 0.0852, 0.3034], ["Hf", 0.9647, 0.546, 0.6381], ["O", 0.9894, 0.3329, 0.5221], ["O", 0.7295, 0.1453, 0.5445], ["O", 0.2756, 0.8949, 0.2724], ["O", 0.477, 0.3507, 0.8986], ["Al", 0.827, 0.6894, 0.6971], ["O", 0.1121, 0.9003, 0.489], ["O", 0.0542, 0.4589, 0.4219], ["Al", 0.6383, 0.7773, 0.7056], ["Hf", 0.0598, 0.7365, 0.4446], ["O", 0.936, 0.1689, 0.7409], ["O", 0.1214, 0.1293, 0.7873], ["O", 0.3003, 0.4104, 0.6003], ["H", 0.24, 0.9458, 0.2551], ["H", 0.6796, 0.6577, 0.2248], ["H", 0.045, 0.9551, 0.2185], ["H", 0.1465, 0.2018, 0.244], ["H", 0.3911, 0.2696, 0.9011], ["H", 0.866, 0.2976, 0.8714], ["H", 0.7638, 0.4357, 0.8639], ["H", 0.157, 0.1688, 0.9014]]}, "structure_after_r2scan": {"lattice_angstrom": [[11.46, 0.0, 0.0], [-5.73, 9.924, 0.0], [0.0, 0.0, 25.272]], "sites_fractional": [["Mo", 0.1498, 0.5988, 0.0651], ["Se", 0.8178, 0.2663, 0.0007], ["Se", 0.8171, 0.2657, 0.1322], ["Mo", 0.3176, 0.9322, 0.066], ["Se", 0.9823, 0.5979, 0.9995], ["Se", 0.9847, 0.5994, 0.1316], ["Mo", 0.1497, 0.0982, 0.067], ["Se", 0.8168, 0.765, 0.9997], ["Se", 0.8193, 0.7668, 0.131], ["Mo", 0.3168, 0.4331, 0.067], ["Se", 0.9846, 0.1002, 0.0008], ["Se", 0.9823, 0.0985, 0.1322], ["Mo", 0.4839, 0.7668, 0.0657], ["Se", 0.1509, 0.4314, 0.0003], ["Se", 0.1501, 0.4342, 0.1322], ["Mo", 0.4844, 0.2661, 0.067], ["Se", 0.1508, 0.9324, 0.0006], ["Se", 0.1502, 0.9301, 0.1315], ["Mo", 0.6507, 0.5993, 0.0662], ["Se", 0.3165, 0.2656, 0.0025], ["Se", 0.3167, 0.2657, 0.1329], ["Mo", 0.8174, 0.9325, 0.0654], ["Se", 0.4834, 0.5985, 0.0005], ["Se", 0.4842, 0.6014, 0.1318], ["Mo", 0.6508, 0.0992, 0.0661], ["Se", 0.3173, 0.7664, 0.9996], ["Se", 0.3153, 0.7641, 0.1309], ["Mo", 0.8172, 0.4327, 0.0665], ["Se", 0.4842, 0.1005, 0.0005], ["Se", 0.4841, 0.0981, 0.1324], ["Mo", 0.9838, 0.7647, 0.0654], ["Se", 0.6505, 0.4321, 0.0008], ["Se", 0.6512, 0.4334, 0.1325], ["Mo", 0.9842, 0.2663, 0.0666], ["Se", 0.6507, 0.9332, 0.9998], ["Se", 0.6521, 0.9329, 0.1311], ["O", 0.8946, 0.4822, 0.5589], ["O", 0.5594, 0.3431, 0.5986], ["Al", 0.1116, 0.2845, 0.7691], ["O", 0.345, 0.643, 0.54], ["O", 0.7893, 0.3154, 0.8612], ["O", 0.5603, 0.8985, 0.4646], ["O", 0.2381, 0.3495, 0.7195], ["O", 0.0667, 0.0079, 0.6804], ["Al", 0.7016, 0.7521, 0.3196], ["O", 0.3885, 0.3594, 0.3401], ["O", 0.9461, 0.7905, 0.864], ["Al", 0.9146, 0.3989, 0.3796], ["Al", 0.0908, 0.8796, 0.6298], ["O", 0.3423, 0.0773, 0.3491], ["O", 0.8909, 0.7432, 0.4197], ["Al", 0.605, 0.4916, 0.6395], ["O", 0.6544, 0.3686, 0.4965], ["Al", 0.1669, 0.0612, 0.7382], ["O", 0.7685, 0.6495, 0.5331], ["O", 0.7439, 0.1045, 0.6709], ["O", 0.8326, 0.3422, 0.7519], ["O", 0.7839, 0.2976, 0.426], ["O", 0.636, 0.5172, 0.4243], ["O", 0.1747, 0.3996, 0.349], ["Al", 0.6051, 0.0455, 0.7152], ["Al", 0.8656, 0.3143, 0.5703], ["Al", 0.6809, 0.0429, 0.6001], ["O", 0.3302, 0.7756, 0.6236], ["O", 0.7354, 0.5138, 0.8489], ["O", 0.0024, 0.6243, 0.7895], ["Al", 0.0114, 0.9654, 0.5228], ["Hf", 0.9114, 0.0429, 0.6692], ["O", 0.3321, 0.1446, 0.7191], ["O", 0.8555, 0.51, 0.3656], ["O", 0.9776, 0.8957, 0.5867], ["O", 0.777, 0.8059, 0.6594], ["O", 0.5309, 0.8644, 0.7042], ["O", 0.6815, 0.0291, 0.3831], ["O", 0.8393, 0.8868, 0.5025], ["O", 0.5738, 0.6959, 0.5117], ["Al", 0.0021, 0.4733, 0.7703], ["Al", 0.8848, 0.6796, 0.352], ["Al", 0.8754, 0.6613, 0.8191], ["Al", 0.2787, 0.1859, 0.3671], ["Al", 0.3707, 0.9297, 0.5971], ["O", 0.3976, 0.8674, 0.3422], ["O", 0.5758, 0.6227, 0.715], ["O", 0.1086, 0.1293, 0.3468], ["O", 0.1555, 0.2957, 0.2638], ["O", 0.4216, 0.4088, 0.5133], ["Al", 0.5197, 0.1401, 0.3633], ["O", 0.8253, 0.0099, 0.5991], ["O", 0.3961, 0.5709, 0.2693], ["O", 0.8824, 0.0217, 0.8401], ["O", 0.3643, 0.632, 0.4076], ["Al", 0.4163, 0.4805, 0.7262], ["O", 0.3381, 0.5863, 0.6956], ["Hf", 0.7374, 0.7998, 0.5745], ["Al", 0.0332, 0.2381, 0.4868], ["Al", 0.7119, 0.249, 0.8007], ["Hf", 0.5129, 0.8145, 0.3889], ["O", 0.592, 0.8729, 0.5768], ["Al", 0.4809, 0.2761, 0.7481], ["Hf", 0.1873, 0.4287, 0.6511], ["O", 0.6913, 0.5913, 0.3251], ["Al", 0.0075, 0.4923, 0.4894], ["O", 0.6616, 0.7624, 0.3924], ["O", 0.0892, 0.4053, 0.8007], ["O", 0.6703, 0.7382, 0.2441], ["O", 0.2549, 0.7835, 0.73], ["O", 0.0075, 0.2482, 0.6488], ["Al", 0.5553, 0.4039, 0.8383], ["O", 0.4766, 0.8531, 0.2281], ["Al", 0.2136, 0.6766, 0.5662], ["Al", 0.8179, 0.0531, 0.7848], ["Al", 0.2729, 0.2581, 0.4902], ["O", 0.8197, 0.7019, 0.7633], ["Al", 0.8875, 0.2823, 0.692], ["O", 0.0724, 0.7645, 0.3565], ["O", 0.8886, 0.0745, 0.3001], ["O", 0.2738, 0.9982, 0.6249], ["O", 0.0943, 0.0183, 0.2511], ["Al", 0.2165, 0.4785, 0.4121], ["O", 0.3685, 0.9007, 0.5291], ["O", 0.1572, 0.0864, 0.898], ["O", 0.1182, 0.9177, 0.7783], ["O", 0.1943, 0.3489, 0.4575], ["O", 0.0109, 0.7509, 0.687], ["Al", 0.4519, 0.9399, 0.2773], ["O", 0.5711, 0.2726, 0.8046], ["O", 0.9026, 0.2781, 0.3338], ["O", 0.4963, 0.3738, 0.688], ["O", 0.5554, 0.171, 0.71], ["O", 0.8816, 0.8261, 0.3206], ["Al", 0.2492, 0.8845, 0.3475], ["O", 0.2958, 0.1745, 0.4354], ["O", 0.7798, 0.5626, 0.6543], ["Al", 0.4299, 0.5445, 0.5552], ["Hf", 0.4458, 0.1762, 0.6481], ["O", 0.5276, 0.0622, 0.6174], ["O", 0.4588, 0.4063, 0.7836], ["Al", 0.7178, 0.4129, 0.4249], ["O", 0.8898, 0.5421, 0.4646], ["Hf", 0.7104, 0.1059, 0.4572], ["Hf", 0.7187, 0.7103, 0.4575], ["O", 0.5916, 0.8217, 0.3131], ["O", 0.5725, 0.602, 0.602], ["O", 0.2568, 0.8711, 0.4206], ["Al", 0.7913, 0.5181, 0.522], ["O", 0.8433, 0.3465, 0.6362], ["O", 0.6776, 0.0833, 0.7815], ["Hf", 0.3401, 0.022, 0.4739], ["Al", 0.1081, 0.7728, 0.7496], ["O", 0.0962, 0.7369, 0.5974], ["Al", 0.0391, 0.2405, 0.322], ["Al", 0.2991, 0.4255, 0.3008], ["O", 0.892, 0.1366, 0.4514], ["Hf", 0.0282, 0.9785, 0.843], ["Al", 0.4876, 0.7971, 0.5207], ["Al", 0.5091, 0.3253, 0.5323], ["O", 0.132, 0.6583, 0.5013], ["O", 0.0377, 0.4825, 0.7002], ["Al", 0.5113, 0.7342, 0.2529], ["O", 0.593, 0.3152, 0.3703], ["O", 0.7801, 0.9331, 0.7357], ["Al", 0.3533, 0.7457, 0.6907], ["Al", 0.5663, 0.4519, 0.3595], ["O", 0.3664, 0.165, 0.5292], ["Al", 0.7568, 0.1061, 0.3237], ["O", 0.1167, 0.5262, 0.6044], ["Al", 0.988, 0.9934, 0.3046], ["O", 0.5142, 0.1, 0.4332], ["O", 0.103, 0.1458, 0.5171], ["O", 0.5942, 0.0996, 0.3038], ["Hf", 0.9705, 0.5613, 0.6383], ["O", 0.9935, 0.3476, 0.5221], ["O", 0.735, 0.1597, 0.5449], ["O", 0.2801, 0.9108, 0.2728], ["O", 0.4744, 0.3688, 0.8975], ["Al", 0.8321, 0.7041, 0.6968], ["O", 0.1153, 0.9136, 0.489], ["O", 0.0588, 0.4741, 0.4224], ["Al", 0.6431, 0.792, 0.7065], ["Hf", 0.0639, 0.7505, 0.4444], ["O", 0.9411, 0.183, 0.7406], ["O", 0.1267, 0.1437, 0.7872], ["O", 0.3051, 0.4232, 0.5998], ["H", 0.2417, 0.9585, 0.255], ["H", 0.6807, 0.6715, 0.225], ["H", 0.0583, 0.9643, 0.2198], ["H", 0.1529, 0.2247, 0.2419], ["H", 0.3816, 0.2978, 0.8975], ["H", 0.8592, 0.3058, 0.8779], ["H", 0.765, 0.4539, 0.8653], ["H", 0.1548, 0.1557, 0.9186]]}, "definitions": "The barrier for holes is the channel's valence edge less the insulator's, and that for electrons is the insulator's conduction edge less the channel's. By our own rule, the glass's valence edge passes over one filled level for every 20 anions, which in oxides usually puts it 0.2 to 0.7 eV under the highest, and with nitrogen can put it further. Its conduction edge passes over up to as many empty levels that are spread over fewer than ten atoms.", "run_times": ["r²SCAN and HSE06 on the channel in our DFT code, 2 runs (3 to 12 atoms): 10 to 58 s each on 16 vCPUs (AMD EPYC).", "melt, quench and vibrations of the glass with PET-MAD, 6 runs (117 atoms): 940 to 1,363 s each on 4 vCPUs (Intel Xeon).", "r²SCAN relaxation of the glass in our DFT code, 6 runs (117 atoms): 84 to 136 s each on 16 vCPUs (AMD EPYC).", "levels of the glass in our DFT code, once with HSE06 and twice with dielectric-dependent PBE0, 6 runs (117 atoms): 218 to 411 s each on 16 vCPUs (AMD EPYC).", "melt and quench of the film with PET-MAD, 16 runs (155 atoms): 2,540 to 5,944 s each on 4 vCPUs (AMD EPYC).", "relaxation of the sheet on the film with PET-MAD and D3, 16 runs (191 atoms): 430 to 1,486 s each on 4 vCPUs (AMD EPYC, Intel Xeon).", "r²SCAN+rVV10 relaxation of the stack in our DFT code, 16 runs (191 atoms): 97 to 291 s each on 16 vCPUs (AMD EPYC)."]}